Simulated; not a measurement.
{"formula": "LiFe2Cl6", "space_group": "C2", "property": "band gap", "method": {"name": "HSE06, without phonons or spin–orbit coupling", "program": "dft", "known_error": "In our tests on 44 magnetic insulators of 3d metals, HSE06 missed the measured gap, mostly an edge of absorption, by 0.7 eV on average, and was usually too wide."}, "notes": ["Coordinates of k are in the reciprocal axes of the conventional cell.", "The remaining notes are on the crystal's structure and ground state.", "r²SCAN+U+rVV10 can choose the wrong magnetic order, or give one to a crystal that really has none.", "With a U, an order of the d orbitals can distort a crystal far more than it really does."], "caution": "The crystal's structure or ground state is in some doubt; see the notes after the results.", "structure": {"cell": {"a": 12.239, "b": 11.048, "c": 6.395, "beta": 100.33}, "sites": [["Li", "2a", 0, 0, 0], ["Li", "2b", 0, 0.2004, 0.5], ["Fe", "4c", 0.1934, 0.5137, 0.5541], ["Fe", "4c", 0.2063, 0.7016, 0.0466], ["Cl", "4c", 0.1076, 0.1795, 0.8616], ["Cl", "4c", 0.1183, 0.8541, 0.8618], ["Cl", "4c", 0.1238, 0.0177, 0.3776], ["Cl", "4c", 0.1286, 0.353, 0.3743], ["Cl", "4c", 0.1286, 0.6773, 0.3662], ["Cl", "4c", 0.1311, 0.5202, 0.8625]], "relaxed_in": "r²SCAN+U+rVV10 (U = 2.5 eV on Fe)", "starting_structure": "a calculated one from the Alexandria database"}, "values": {"band_gap_eV": 1.89, "gap_type": "indirect", "valence_top_at": "zone-boundary point k = (1, 0, 0)", "conduction_bottom_at": "zone-boundary point k = (0, 0, 0.5)", "least_direct_gap_eV": 1.95, "least_direct_gap_at": "zone-boundary point k = (0.5, 0.5, −0.5)", "sizes_of_the_largest_moments_within_atomic_spheres_μB": {"Fe": 3.92, "Cl": 0.16}}, "ground_state": {"method": "r²SCAN+U+rVV10", "program": "dft", "energy_above_hull_meV_per_atom": 74, "band_gap_eV": 1.36, "magnetic_order": "antiferromagnetic", "kind_of_order_is_decided_in_this_method": false}, "notes_on_the_results": {"notes": ["The remaining notes are on the crystal's structure and ground state.", "The crystal's relaxation moved far from the starting structure.", "The crystal's relaxation began in space group C2/c with 18 atoms in the primitive cell, and didn't keep that symmetry.", "The magnetic order is undecided, since the lowest states are too close to rank with confidence.", "The gap depends on the order: in r²SCAN+U+rVV10 and on the same k-points, another state, with a net moment of 1.0 μB per formula unit, has a gap that is 0.05 eV narrower."]}, "run_times": {"this_property": ["HSE06 single point with band energies (18 atoms, 24 k-points, bands at 4 k-points, spin-polarised): 3.0 min on 16 vCPUs (Intel Xeon)."]}}